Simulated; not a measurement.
{"formula": "PtS6Br2", "space_group": "P-1", "property": "effective masses", "method": {"name": "r²SCAN+rVV10 without spin–orbit coupling or phonons, as the bare bands' conductivity masses, averaged over each edge's carriers at 300 K", "program": "The DFT code and BoltzTraP2 26.3.1", "known_error": "In our tests against HSE06 with spin–orbit coupling, r²SCAN's mean masses were 8% off for the electrons of 12 semiconductors and 13% off for the holes of nine, which were mostly too light."}, "notes": ["A carrier's mass is the harmonic mean over directions.", "The distance to the next band is the least at one k-point, among the states within 0.1 eV of the edge.", "Spin–orbit coupling on its heavy atoms can change the masses markedly.", "Coordinates of k are in the reciprocal axes of the conventional cell.", "The remaining notes are on the crystal's structure and ground state.", "In our tests on compounds of Rh, Ir, Pd, Pt or Au with oxygen or a halogen, the gap in r²SCAN+rVV10 was typically 30 to 50% narrower than HSE06's, which may itself be too wide."], "values": {"electron_mass_mₑ": 1.2, "electron_masses_by_direction_mₑ": {"at 16° from [1−10]": 0.46, "at 12° from [11−1]": 3.7, "at 22° from [101]": 10}, "electron_density_of_states_mass_mₑ": 4.3, "effective_density_of_conduction_states_at_300_K_per_cm3": 2.3e+20, "conduction_bottom_at": "zone-boundary point k = (0.5, 0.5, 0.5)", "distance_to_the_next_conduction_band_eV": 0.36, "hole_mass_mₑ": 1.2, "hole_masses_by_direction_mₑ": {"at 18° from [1−11]": 0.78, "at 17° from [11−1]": 1.4, "at 14° from [011]": 2.0}, "hole_density_of_states_mass_mₑ": 1.3, "effective_density_of_valence_states_at_300_K_per_cm3": 3.5e+19, "valence_top_at": "zone-boundary point k = (0.5, 0.5, 0.5)", "distance_to_the_next_valence_band_eV": 0.09}, "structure": {"cell": {"a": 4.337, "b": 7.234, "c": 7.756, "alpha": 63.79, "beta": 84.78, "gamma": 81.59}, "sites": [["Pt", "1a", 0, 0, 0], ["S", "2i", 0.0544, 0.513, 0.737], ["S", "2i", 0.1418, 0.2343, 0.4912], ["S", "2i", 0.1415, 0.7299, 0.2847], ["Br", "2i", 0.3933, 0.823, 0.858]], "relaxed_in": "r²SCAN+rVV10", "starting_structure": "a calculated one from the Open Quantum Materials Database"}, "ground_state": {"method": "r²SCAN+rVV10", "program": "dft", "energy_above_hull_meV_per_atom": 51, "magnetic_order": "none"}, "run_times": {"this_property": ["r²SCAN+rVV10 single point with band energies, 5 runs (9 atoms, 48 k-points): from 8 s (bands at 320 k-points) to 16 s (bands at 301 k-points) on 16 vCPUs (Intel Xeon), summing to 56 s.", "BoltzTraP2, band interpolation and Boltzmann transport (9 atoms, 4 bands, 678 irreducible k-points): 14 s on 4 vCPUs (Intel Xeon).", "Together these used 16 vCPU-minutes."]}}